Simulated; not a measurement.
{"material": "GaN with Ca on 8.33% of the cation sites and Ti on 8.33% of the cation sites, as a (0001) film at 0% biaxial strain", "series": ["GaN with 4 X on cation sites and 4 Ti on cation sites, in a cell of 48 formula units, as a film at 0% strain: the element X changes", "GaN with 4 Ca on cation sites and 4 X on cation sites, in a cell of 48 formula units, as a film at 0% strain: the element X changes", "GaN with n Ca on cation sites and n Ti on cation sites, in a cell of 48 formula units, as a film at 0% strain: the number n changes", "GaN with 4 Ca on cation sites and 4 Ti on cation sites, in a cell of 48 formula units, as a film: the strain changes"], "method": "Plane-wave PAW DFT in our DFT code, with static nuclei, in a neutral periodic cell of 48 formula units, Ga40Ca4Ti4N48. Structures were searched with the learned potential PET-MAD, which also proposed the steps, and relaxed on r²SCAN+rVV10's forces at the k-point (¼, ¼, ¼). Values in r²SCAN, PBEsol and LDA are each relaxed again in that functional, on its own lattice, and HSE06's are single points on the r²SCAN+rVV10 structures. Energies, gaps and charges are taken on four k-points that include Γ, after a search for lower electronic states, which also tries spin in the main method, and in the others if the gap is narrow. A gap is between the last filled and the first empty level there, a defect's included. The smooth cutoff is centred at 570 eV, or 510 eV in HSE06. The film is a bulk cell with no surfaces, whose plane is held at this strain from the same composition's stress-free wurtzite phase (positive is tensile). Its height is free. The cations are in one fixed quasi-random arrangement. Coordinations are Hoppe's effective ones, with their weighted bond lengths. The dopants' and vacancies' sites aren't searched again in the reversed state, so it can differ in energy. Uniform reversal is a climbing elastic band on which the columns of atoms along c are held in step. The atoms are otherwise free. A barrier is its top over the starting state. That top wasn't tested for a second unstable direction, so a lower way may lie beside it. The polarisation is half the charge that a reversal moves along c, by Berry phases. Those phases, and the images' and the reversed state's energies, are at (¼, ¼, ¼). The steepest slope is the field along c at which the band's own path would run downhill throughout. Nothing is relaxed in a field, so it only estimates the intrinsic coercive field. Real films switch by nuclei and moving walls, at lower fields. The free path holds no atoms, and its barrier depends on the cell's size. It was searched with PET-MAD, on which its way between the saddles rests. The other methods have only the saddle that is highest in the main one.", "known_errors": ["The checks against measurements give mean differences, for r²SCAN+rVV10 unless another method is named. Our marks were set beforehand. A value's is in brackets, and changes between compositions or stresses have to be within 50% of their size, with 80% going the right way.", "The polarisation, against the remanent one of AlScN, AlBN, AlYN, AlGdN, GaScN and ZnMgO films: 7% off on 15 values (mark 10%); the changes are 37% off; 6 of 6 go the right way. This met our marks.", "The steepest slope of a uniform reversal's energy against its polarisation, in stress-free cells, against alloy films' coercive fields: 4.0 times as large on 9 values (mark 50%). This missed our marks. In clamped AlScN it's 6 times. Films switch by nuclei and moving walls.", "That slope's relative changes, against those of coercive fields: the changes are 39% off; 12 of 14 go the right way. This met our marks.", "Barriers have no measured values. Other dopants weren't checked, nor the effects of vacancies.", "VASP's r²SCAN+rVV10 differs by 1% on 6 barriers (of 228 meV per formula unit on average).", "In undoped crystals, on 24 barriers (of 409 meV per formula unit on average), the differences from the RPA are 3% for r²SCAN+rVV10, 4% for r²SCAN, 8% for PBEsol, 4% for LDA and 2% for HSE06.", "The free path is searched twice, the second time harder, and the lower sound one is kept. ", "Our DFT code warns that the Berry phases' mesh is coarse, but 2×2×4 k-points changed 7 polarisations by 0.2% at most.", "Another quasi-random arrangement of the dopants changed 12 uniform barriers by 4% on average, and 19 meV per formula unit at most."], "starting_state": {"r²SCAN+rVV10": {"a_A": 3.239, "c_A": 5.203, "c_over_a": 1.607, "mean_u": 0.3804, "least_and_most_buckling_of_a_column_A": [0.41, 0.7], "volume_per_cation_site_A3": 23.63, "by_element": {"Ga": {"coordination": 3.9, "bond_A": 1.949, "bader_charge_e": 1.65}, "Ca": {"coordination": 4.0, "bond_A": 2.254, "bader_charge_e": 1.45}, "Ti": {"coordination": 3.9, "bond_A": 1.94, "bader_charge_e": 2.05}, "N": {"coordination": 3.8, "bond_A": 1.954, "bader_charge_e": -1.67}}, "mean_stress_in_the_plane_GPa": 0.0}, "gap_eV": {"r²SCAN+rVV10": 2.03, "HSE06": 2.98}}, "uniform_reversal": {"by the layered hexagonal structure": {"motion": "Each buckled layer flattens, and buckles the other way.", "barrier_meV_per_formula_unit": {"r²SCAN+rVV10": 457.4, "r²SCAN": 455.7, "PBEsol": 429.7, "LDA": 447.1, "HSE06": 465.2}, "polarisation_uC_per_cm2": {"r²SCAN+rVV10": 127.7, "r²SCAN": 127.2, "PBEsol": 127.4, "LDA": 129.9}, "steepest_slope_as_a_field_there_and_back_MV_per_cm": {"r²SCAN+rVV10": [35.7, 34.3], "r²SCAN": [35.8, 34.6], "PBEsol": [33.5, 32.3], "LDA": [35.3, 33.9]}, "reversed_state's_energy_meV_per_formula_unit": {"r²SCAN+rVV10": 9.1, "r²SCAN": 8.8, "PBEsol": 7.8, "LDA": 8.4}, "r²SCAN+rVV10": {"anions'_mean_travel_against_the_cations_A": 1.25, "effective_charge_of_an_anion_over_that_travel_e": -3.01, "images": {"charge_switched_uC_per_cm2": [0.0, 3.3, 13.9, 33.4, 59.4, 90.9, 127.5, 160.6, 193.2, 222.1, 242.5, 251.9, 255.3], "energy_meV_per_formula_unit": [0.0, 9.4, 48.1, 137.8, 272.7, 401.3, 457.5, 412.4, 289.9, 147.2, 56.9, 19.5, 9.1], "largest_force_left_eV_per_A": 0.08}}, "top": {"r²SCAN+rVV10": {"a_A": 3.239, "c_A": 4.944, "c_over_a": 1.527, "mean_u": 0.5012, "least_and_most_buckling_of_a_column_A": [-0.03, 0.0], "volume_per_cation_site_A3": 22.46, "by_element": {"Ga": {"coordination": 3.1, "bond_A": 1.862, "bader_charge_e": 1.68}, "Ca": {"coordination": 4.1, "bond_A": 2.178, "bader_charge_e": 1.39}, "Ti": {"coordination": 3.8, "bond_A": 1.918, "bader_charge_e": 2.06}, "N": {"coordination": 3.1, "bond_A": 1.876, "bader_charge_e": -1.69}}, "mean_stress_in_the_plane_GPa": -18.9}, "gap_eV": {"r²SCAN+rVV10": 1.94, "HSE06": 2.85}}}}, "lowest_free_path_found": {"search": "PET-MAD relaxed 10 paths, towards 1 reversed state. The one that was kept, by its r²SCAN+rVV10 top, began as the route by the layered hexagonal structure, taken by single columns. It has 21 high summits in PET-MAD, of which r²SCAN+rVV10 refined 1.", "barrier_meV_per_formula_unit": {"r²SCAN+rVV10": 93.9, "r²SCAN": 88.9, "PBEsol": 87.1, "LDA": 93.1, "HSE06": 87.6}, "r²SCAN+rVV10": {"barrier_eV_per_cell": 4.51, "barrier_over_the_lowest_uniform_one": 0.21, "columns_at_the_top": {"under a fifth of the way": 15, "on their way": 1, "over four fifths of the way": 8}}, "top": {"r²SCAN+rVV10": {"a_A": 3.239, "c_A": 5.269, "c_over_a": 1.627, "mean_u": 0.456, "least_and_most_buckling_of_a_column_A": [-0.72, 0.73], "volume_per_cation_site_A3": 23.93, "by_element": {"Ga": {"coordination": 3.9, "bond_A": 1.94, "bader_charge_e": 1.66}, "Ca": {"coordination": 4.0, "bond_A": 2.265, "bader_charge_e": 1.46}, "Ti": {"coordination": 3.9, "bond_A": 1.932, "bader_charge_e": 2.04}, "N": {"coordination": 3.7, "bond_A": 1.945, "bader_charge_e": -1.67}}, "mean_stress_in_the_plane_GPa": -2.1}, "gap_eV": {"r²SCAN+rVV10": 2.05, "HSE06": 2.96}}}, "changes": {"from": "GaN with Ca on 8.33% of the cation sites and Ti on 8.33% of the cation sites, stress-free", "the barrier to uniform reversal by the layered hexagonal structure, in meV per formula unit": {"r²SCAN+rVV10": 107.2, "r²SCAN": 96.2, "PBEsol": 104.1, "LDA": 113.4, "HSE06": 106.0, "methods_agree_on_the_sign": "yes"}, "the barrier on the lowest free path found, in meV per formula unit": {"r²SCAN+rVV10": 1.8, "r²SCAN": 2.0, "PBEsol": 2.1, "LDA": 2.2, "HSE06": 4.0, "methods_agree_on_the_sign": "too close to tell"}, "the polarisation that reverses by the layered hexagonal structure, in μC/cm²": {"r²SCAN+rVV10": 0.0, "r²SCAN": -0.1, "PBEsol": -0.1, "LDA": 0.0, "methods_agree_on_the_sign": "too close to tell"}}, "r²SCAN+rVV10_structure_at_the_top_by_the_layered_hexagonal_structure": {"cell_A": [[9.716, 0.0, 0.0], [0.0, 11.22, 0.0], [0.0, 0.0, 9.889]], "fractional_positions": {"Ga": "0.0068 0.9997 0.9754; 0.1690 0.2451 0.9808; 0.9990 0.1643 0.2157; 0.1668 0.4141 0.2247; 0.9915 0.9997 0.4649; 0.1576 0.2515 0.4606; 0.9958 0.1681 0.7245; 0.1569 0.4054 0.7104; 0.0055 0.4992 0.9788; 0.1659 0.7551 0.9521; 0.0042 0.6696 0.2195; 0.1665 0.9173 0.2384; 0.9916 0.4999 0.4612; 0.1606 0.7451 0.4901; 0.9979 0.6625 0.7211; 0.1590 0.9233 0.7025; 0.3287 0.9988 0.9760; 0.4911 0.2533 0.9524; 0.3351 0.1685 0.2381; 0.4960 0.4144 0.2180; 0.5056 0.2533 0.4873; 0.3269 0.1604 0.7038; 0.3262 0.4974 0.9509; 0.4997 0.7457 0.9566; 0.5001 0.9179 0.2217; 0.5098 0.7468 0.4854; 0.5061 0.9252 0.7181; 0.8372 0.2580 0.9697; 0.6618 0.1696 0.1989; 0.6729 0.0011 0.4640; 0.8289 0.2468 0.4679; 0.6705 0.1643 0.7390; 0.8405 0.4177 0.7226; 0.6671 0.5021 0.9561; 0.8400 0.7430 0.9730; 0.8340 0.9192 0.2002; 0.6718 0.5008 0.4854; 0.8353 0.7547 0.4657; 0.6837 0.6765 0.7195; 0.8387 0.9181 0.7402", "Ca": "0.3382 0.9992 0.4677; 0.5039 0.4155 0.7226; 0.3355 0.6712 0.7229; 0.6615 0.0002 0.9723", "Ti": "0.3325 0.6654 0.2179; 0.3287 0.4968 0.4766; 0.8317 0.4157 0.2171; 0.6673 0.6663 0.2216", "N": "0.0002 0.9997 0.2190; 0.1656 0.2481 0.2156; 0.9955 0.1660 0.4633; 0.1540 0.4169 0.4526; 0.9974 0.0067 0.7221; 0.1621 0.2443 0.7265; 0.9973 0.1676 0.9776; 0.1681 0.4128 0.9827; 0.0001 0.5006 0.2180; 0.1714 0.7502 0.2212; 0.9964 0.6631 0.4587; 0.1458 0.9058 0.4655; 0.0023 0.4983 0.7226; 0.1459 0.7609 0.7231; 0.0071 0.6631 0.9825; 0.1668 0.9164 0.9768; 0.3314 0.0030 0.2252; 0.4982 0.2518 0.2211; 0.3306 0.1916 0.4744; 0.5058 0.4218 0.4724; 0.3319 0.9933 0.7188; 0.4985 0.2275 0.7206; 0.3329 0.1640 0.9686; 0.4948 0.4230 0.9694; 0.3320 0.4982 0.2501; 0.4998 0.7464 0.2218; 0.3354 0.6687 0.4635; 0.5245 0.9032 0.4480; 0.3095 0.4896 0.6779; 0.5271 0.7615 0.7228; 0.3297 0.6607 0.9826; 0.4772 0.9015 0.9927; 0.6690 0.0036 0.2158; 0.8328 0.2505 0.2181; 0.6656 0.1663 0.4669; 0.8297 0.4134 0.4483; 0.6745 0.0010 0.7216; 0.8324 0.2551 0.7212; 0.6661 0.1927 0.9711; 0.8350 0.4237 0.9924; 0.6628 0.4978 0.2164; 0.8349 0.7514 0.2205; 0.6732 0.6623 0.4481; 0.8326 0.9163 0.4703; 0.6921 0.5153 0.7270; 0.8440 0.7545 0.7192; 0.6678 0.6664 0.9939; 0.8527 0.9048 0.9710"}}, "run_times": ["one route's r²SCAN+rVV10 relaxations and elastic bands in our DFT code, with starts and steps from PET-MAD (96 atoms): 738 s on 8 vCPUs (AMD EPYC 9755).", "a search for paths with PET-MAD, and its r²SCAN+rVV10 saddles in our DFT code, 2 runs (96 atoms): 1,923 to 3,717 s each on 16 vCPUs (AMD EPYC, Intel Xeon 6975P-C).", "r²SCAN+rVV10 single points in our DFT code, with a search for lower electronic states and Bader charges (96 atoms): 729 s on 8 vCPUs (AMD EPYC 9755).", "the phases, bands and saddle relaxed again in r²SCAN, in our DFT code, with steps from PET-MAD (96 atoms): 647 s on 8 vCPUs (AMD EPYC 9755).", "r²SCAN single points in our DFT code, with a search for lower electronic states (96 atoms): 321 s on 8 vCPUs (AMD EPYC 9755).", "the phases, bands and saddle relaxed again in PBEsol, in our DFT code, with steps from PET-MAD (96 atoms): 562 s on 8 vCPUs (AMD EPYC 9755).", "PBEsol single points in our DFT code, with a search for lower electronic states (96 atoms): 91 s on 8 vCPUs (AMD EPYC 9755).", "the phases, bands and saddle relaxed again in LDA, in our DFT code, with steps from PET-MAD (96 atoms): 578 s on 8 vCPUs (AMD EPYC 9755).", "LDA single points in our DFT code, with a search for lower electronic states (96 atoms): 82 s on 8 vCPUs (AMD EPYC 9755).", "HSE06 single points in our DFT code, with a search for lower electronic states (96 atoms): 50 s on one H100.", "r²SCAN+rVV10 single points in our DFT code, with a search for lower electronic states and Berry phases (96 atoms): 614 s on 8 vCPUs (AMD EPYC 9755).", "r²SCAN single points in our DFT code, with a search for lower electronic states and Berry phases (96 atoms): 685 s on 8 vCPUs (AMD EPYC 9755).", "PBEsol single points in our DFT code, with a search for lower electronic states and Berry phases (96 atoms): 209 s on 8 vCPUs (AMD EPYC 9755).", "LDA single points in our DFT code, with a search for lower electronic states and Berry phases (96 atoms): 160 s on 8 vCPUs (AMD EPYC 9755)."]}